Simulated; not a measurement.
{"formula": "Sr2CuAuAl4", "space_group": "Amm2", "property": "Mössbauer parameters", "of": {"nucleus": "197Au"}, "method": {"name": "r²SCAN", "program": "dft", "known_error": "Those of linear gold(I) were 11 to 38% too small, and those of square-planar gold(III) up to 1.9 mm/s off, most of all where the measured one is near zero."}, "notes": ["Spin–orbit coupling is left out, which can move the gradients at and beside Au. In our tests it moved some heavy elements' by next to nothing, and Bi's in Bi₂Se₃ by over half.", "Where the asymmetry is near 1, the signs and Vzz's axis say little.", "The line was fitted to shifts from −1.47 to +2.45 mm/s, so one outside that range may be further off."], "values": {"sites": {"Au": {"isomer_shift_mm_per_s": null, "quadrupole_splitting_mm_per_s": 1.61, "Vzz_1e21_V_per_m2": 13.2, "asymmetry": 1.0}}}, "structure": {"cell": {"a": 7.338, "b": 4.196, "c": 11.653}, "sites": [["Sr", "2a", 0, 0, 0], ["Sr", "2b", 0.5, 0, 0.0956], ["Cu", "2a", 0, 0, 0.2737], ["Au", "2b", 0.5, 0, 0.8209], ["Al", "4c", 0.1808, 0, 0.7228], ["Al", "4c", 0.3031, 0, 0.3693]], "relaxed_in": "r²SCAN", "starting_structure": "a calculated one from the Open Quantum Materials Database"}, "ground_state": {"method": "r²SCAN", "program": "dft", "energy_above_hull_meV_per_atom": 16, "magnetic_order": "none"}, "notes_on_the_results": {"notes": ["The parameters are for atoms at rest. Velocities are for the γ ray of 77.3 keV. The splitting has the sign of eQVzz, for the ground level's tabulated quadrupole moment Q of +547 mb (Stone, IAEA, INDC(NDS)-0833, 2021).", "At Au the isomer shift comes out as +5.12 mm/s.", "At Au, a coarser mesh of k-points changes the quadrupole splitting by 0.08 mm/s.", "At Au the asymmetry is so near 1 that the quadrupole splitting and Vzz have no sign.", "By Löwdin's projections in the DFT code, Au's d orbitals hold 9.53 electrons, and dxy + dx²−y² − (dxz + dyz)/2 − dz² is +0.02, with z along the axis of Vzz. These counts move charge from anions to cations, so they compare only between sites with like neighbours, and to about 0.03 electron. A positive imbalance makes Vzz more positive, but uneven p orbitals, which aren't counted, often outweigh it.", "The isomer shift is against a source in Pt, from the density at the nucleus by a straight line that is fitted to the measured shifts of 12 sites. It misses those by nearly a fifth of their range, so the shift isn't given as a value."]}, "run_times": {"this_property": ["r²SCAN single point with electric field gradients (8 atoms, 2,240 k-points): 3.1 min on 4 vCPUs (Intel Xeon).", "r²SCAN single point with electric field gradients on a coarser k-mesh as a check (8 atoms, 1,120 k-points): 82 s on 4 vCPUs (Intel Xeon).", "r²SCAN single point (8 atoms, 540 k-points): 40 s on 4 vCPUs (AMD EPYC).", "Together these used 21 vCPU-minutes."]}}